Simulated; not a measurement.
{"formula": "CoPt3O6", "space_group": "Cmmm", "property": "quasiparticle band gap", "method": {"name": "G₀W₀ from r²SCAN, without phonons or spin–orbit coupling, but for the values that name the coupling", "program": "VASP 6.6.1", "known_error": "In our tests on 16 magnetic insulators of 3d metals, G₀W₀ from r²SCAN missed the measured gap, mostly an optical one, by 0.35 eV on average and by 1.1 at worst, and was usually too narrow."}, "notes": ["The d orbitals of Co are filled as in the ground state, but neither r²SCAN nor G₀W₀ has a U.", "Whether the gap is direct is judged in the zone of the magnetic cell, which is twice as large as the crystal's primitive cell and folds its bands.", "VASP gives the quasiparticle levels, in the ground state's magnetic order, and our own scripts extrapolate them in k-points and basis and interpolate them between k-points.", "The remaining notes are on the crystal's structure and ground state.", "r²SCAN+U can choose the wrong magnetic order, or give one to a crystal that really has none."], "caution": "Some of these results are doubtful; see the notes after them.", "values": {"band_gap_eV": 1.28, "gap_type": "direct, or nearly so", "least_direct_gap_eV": 1.28, "numerical_error_eV": 0.17, "band_gap_with_spin_orbit_eV": 1.21, "band_gap_in_r²SCAN_eV": 0.53, "quasiparticle_weight_at_valence_top": 0.72, "quasiparticle_weight_at_conduction_bottom": 0.73}, "structure": {"cell": {"a": 7.067, "b": 9.928, "c": 3.187}, "sites": [["Co", "2a", 0, 0, 0], ["Pt", "2b", 0.5, 0, 0], ["Pt", "4f", 0.25, 0.25, 0.5], ["O", "4j", 0, 0.1482, 0.5], ["O", "8p", 0.2133, 0.3725, 0]], "relaxed_in": "r²SCAN+U (U = 2.3 eV on Co)", "starting_structure": "a calculated one from the Materials Project"}, "ground_state": {"method": "r²SCAN+U", "program": "our DFT code", "energy_above_hull_meV_per_atom": 0, "band_gap_eV": 0.52, "band_gap_with_spin_orbit_eV": 0.47, "magnetic_order": "antiferromagnetic"}, "notes_on_the_results": {"notes": ["Other k-points, in another valley or along a flat band, lie so near an edge in energy that whether the gap is direct is too close to tell.", "By their charge within the atoms' spheres, the states at the top are 76% Pt d, and those at the bottom 59% Pt d, 20% O p and 10% Co d. In these runs r²SCAN's own gap is 0.53 eV. The electrons' permittivity ε∞, in the RPA on r²SCAN's orbitals, is 9.9 on the finest mesh. The quasiparticles' weights Z are 0.72 at the top and 0.73 at the bottom.", "Convergence: meshes of 8 and 16 k-points, with the screening and the empty bands cut off at 100 eV, put the two edge states 1.33 eV apart. Extrapolating the mesh changes that by 0.00 eV, and extrapolating the basis by −0.05 eV. These steps are numerical, and only their sum is G₀W₀'s gap. The basis's effect was found on a coarse mesh, in the chemical cell with parallel spins, with cutoffs of up to 400 eV, and carried to these states by a fit on their orbitals. The gap's numerical error is about ±0.17 eV, mostly from the basis.", "With spin–orbit coupling and the spins along c, the gap is 1.21 eV. The shifts are those of like states in self-consistent r²SCAN+U, at the edges' k-points and others near them in energy. That run has a U of 4 eV, starts from the collinear filling of the d orbitals, and tries no other."]}, "run_times": {"this_property": ["VASP, G₀W₀@r²SCAN quasiparticle energies with ground states in r²SCAN+U and r²SCAN, 3 runs (spin-polarised): from 87 s (10 atoms, 2 k-points, 304 bands, 100 eV screening cutoff) to 24 min (20 atoms, 2×2×2 k-mesh, 608 bands, 100 eV screening cutoff) on 16 vCPUs, summing to 31 min.", "VASP, G₀W₀@r²SCAN quasiparticle energies with ground states in r²SCAN+U and r²SCAN, 2 runs (spin-polarised): 25 min (10 atoms, 2 k-points, 2,080 bands, 400 eV screening cutoff) and 39 min (20 atoms, 16 k-points, 608 bands, 100 eV screening cutoff) on 32 vCPUs (AMD EPYC).", "VASP, r²SCAN+U band energies with and without spin–orbit coupling, including ground states in r²SCAN+U and r²SCAN (20 atoms, 1 k-point, spin-polarised): 17 min on 16 vCPUs (Intel Xeon).", "Together these used 47 vCPU-hours."]}}